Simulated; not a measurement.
{"formula": "TmPtSb", "space_group": "F-43m", "property": "point defect", "of": {"defect": "As on Sb's site"}, "method": {"name": "HSE06 supercell at one k-point, with the atoms held where r²SCAN left them after a search in PBEsol, and corrected for its size", "program": "VASP 6.6.1, with our DFT code for the band gap and the permittivities, and pydefect 0.10.1 for the correction"}, "notes": ["Charges from +2 to −2 were calculated, in a supercell of 48 atoms whose images lie 11.3 Å apart. There, at one mean-value k-point, away from Γ, VASP relaxed 15 defect structures with PBEsol, and then, with r²SCAN, the best at each charge that the defect held. A relaxation stops, often at its first step in the second functional, once it is predicted to gain under 4 meV more in the first or 8 meV in the second, and that gain is counted. One that runs out of steps may have up to 50 meV left. The size correction (after Kumagai and Oba) uses a static permittivity of 16.8, from our DFT code's perturbation theory with r²SCAN. That functional gives this crystal a direct gap of only 0.29 eV, so the permittivity is a rough one, from a coarse k-mesh that avoids the points of high symmetry.", "An electron that might trap itself beside it wasn't sought. Only the nearest neighbours are listed, so longer bonds may be left out.", "The remaining notes are on the crystal's structure and ground state.", "Tm is calculated as trivalent, with its 4f electrons held in the core, so their moment and levels are left out. Its PAW file is pslibrary's, regenerated with an added f projector that was set by agreement with VASP.", "Tm's empty 4f level may really lie below the conduction band, and narrow the gap.", "The ground state's band edges weren't searched for again with spin–orbit coupling, so its gap with that may be too wide. The ground state's two gaps alone don't show whether spin–orbit coupling has inverted the bands.", "With spin–orbit coupling a gap in r²SCAN is usually too narrow, unless the bands are inverted, so it needn't be nearer the real one than the gap without.", "The ground state's values with spin–orbit coupling are our DFT code's without it, plus the changes that VASP finds in r²SCAN, since our DFT code can't add it with our PAW files that hold 4f electrons in the core."], "caution": "The crystal's structure or ground state is in some doubt; see the notes after the results.", "structure": {"cell": {"a": 6.511}, "sites": [["Tm", "4a", 0, 0, 0], ["Pt", "4c", 0.25, 0.25, 0.25], ["Sb", "4b", 0.5, 0.5, 0.5]], "relaxed_in": "r²SCAN", "starting_structure": "a calculated one from the Materials Project"}, "values": {"host_band_gap_eV": 0.61, "stable_charges": [0], "transition_levels": []}, "ground_state": {"method": "r²SCAN", "program": "our DFT code", "energy_above_hull_meV_per_atom": 0, "magnetic_order_without_4f_moments": "none"}, "notes_on_the_results": {"notes": ["VASP then ran HSE06 on one of the defect's structures and on the perfect cell, with the atoms held. Those are the states that were stable in r²SCAN or might become so, and the hybrid hasn't tested any other charge. The valence-band top is the perfect cell's highest level, moved by r²SCAN's step from its k-point to the true top, and the gap of 0.6 eV is HSE06's by our DFT code. These values leave out spin–orbit coupling, which narrows the ground state's gap by 0.23 eV. The 4f electrons of Tm are held in the core, so any band edge, level or trapping that they would bring is left out.", "The defect is neutral at every Fermi level, with no level found in the gap. No positive state was found to be stable in the gap. No negative state was found to be stable in the gap.", "Counting from the valence-band top, the study from r²SCAN's energies, in the same gap, has no level in the gap.", "At a charge of 0, it has 4 Pt at 2.81 Å and 6 Tm at 3.22 Å, where Sb had 4 Pt at 2.82 Å and 6 Tm at 3.26 Å.", "The remaining notes are on the crystal's structure and ground state.", "Without spin–orbit coupling, a narrow gap in r²SCAN of a compound of Sb, Te, Hg or Tl can be too wide as well as too narrow."], "on_the_method": {"known_error": "This sort of defect wasn't checked systematically, but donors' levels deeper than 0.1 eV were 0.3 eV from measured ones on average, and anion vacancies' 0.5 eV."}}, "run_times": {"this_property": ["Our DFT code, r²SCAN single point (3 atoms, 5×5×5 k-mesh): 4 s on 4 vCPUs (AMD EPYC).", "Our DFT code, HSE06 single point (3 atoms, 6×6×6 k-mesh): 12 s on 16 vCPUs (AMD EPYC).", "Our DFT code, HSE06 single point with band energies (3 atoms, 6×6×6 k-mesh, bands at 2 k-points): 25 s on 16 vCPUs (AMD EPYC).", "Our DFT code, r²SCAN single point with band energies (3 atoms, 7×7×7 k-mesh, bands at 4 k-points): 5 s on 4 vCPUs (AMD EPYC).", "Our DFT code, r²SCAN DFPT permittivity and Born charges with their ground state (3 atoms, 5×5×5 k-mesh): 31 s on 4 vCPUs (AMD EPYC).", "Our DFT code, r²SCAN DFPT Γ-point phonons with their ground state (3 atoms, 5×5×5 k-mesh): 48 s on 4 vCPUs (AMD EPYC).", "pydefect, finite-size charge corrections, 12 runs: 1 to 3 s each on 4 vCPUs (AMD EPYC), summing to 24 s.", "Its runs, timed or not, include those on the perfect crystal, and the semilocal search for the defect's structures."]}}